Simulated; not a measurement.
{"formula": "FeTi4S8", "space_group": "C2/m", "property": "orbital make-up of the electronic states", "method": {"name": "r²SCAN, with Löwdin's projections of the states", "program": "our DFT code", "known_error": "In our tests on 61 crystals, our DFT code and VASP agreed within 0.05 eV on a centre and 1 point on a share nine times in ten, but another choice of orbitals often changes a share by 10 to 60% of itself, and typically moves a centre by 0.1 eV, or by 0.3 for an early metal's d and 0.7 for a metal's p."}, "notes": ["Our DFT code projects the states on free atoms' orbitals, made orthogonal by Löwdin's method, and our own script averages over energy, so counts and shares are approximate.", "A shell's centre is the mean energy of the middle 80% of its filled states, over all its element's atoms, and its marks are the means around their 10% and 90% points. Its count includes its share of the bonds, so a formally empty shell has one too.", "Energies are from the Fermi level, and states are counted down to −12 eV, or −17 for Ti 3d and S 3p. A shell may have gaps between its marks, so its centre is a mean and needn't be a level. Weight in a distant band can pull a mark far out, and the centre too.", "Densities of states are of both spins, and are converged to about 5%, except beside narrow peaks and in dips. Those at the Fermi level are averaged over about 0.1 eV, so beside a steep edge they take in its tail.", "The rest of the states lies in shells that aren't named, such as most elements' outer s, or in no orbital, as between the atoms. Most metals' empty p shells aren't projected on, so their neighbours' counts and shares take in part of that weight.", "The remaining notes are on the crystal's structure and ground state.", "Without a U, r²SCAN can turn an insulating sulfide or selenide with moments into a metal, as r²SCAN did GaV₄S₈ in our tests, though most such metals had no gap in HSE06 either.", "r²SCAN can give a metal moments that are too large, or that the real one lacks, and can choose the wrong order."], "values": {"filled_shells": {"Fe 3d": {"electrons_per_atom": 6.4, "centre_eV": -3.27, "lower_mark_eV": -5.4, "upper_mark_eV": -0.5}, "Ti 3d": {"electrons_per_atom": 2.7, "centre_eV": -3.52, "lower_mark_eV": null, "upper_mark_eV": -0.6}, "S 3p": {"electrons_per_atom": 4.6, "centre_eV": -3.85, "lower_mark_eV": -5.8, "upper_mark_eV": -1.9}}, "states_at_the_fermi_level_per_eV_per_atom": 0.44, "mean_states_per_eV_per_atom_in_ranges_from_the_fermi_level": {"−1.5 to 0 eV": 0.26, "−0.3 to 0 eV": 0.37, "0 to 0.3 eV": 0.59, "0 to 1.5 eV": 0.95}, "shares_at_the_fermi_level_percent": {"Ti 3d": 60, "Fe 3d": 24, "S 3p": 11, "the rest": 4}, "states_at_the_fermi_level_per_eV_per_atom_of_its_element": {"Fe 3d": 1.39, "Ti 3d": 0.86, "S 3p": 0.082}}, "structure": {"cell": {"a": 11.511, "b": 6.866, "c": 8.222, "beta": 133.82}, "sites": [["Fe", "2a", 0, 0, 0], ["Ti", "4h", 0, 0.2598, 0.5], ["Ti", "4i", 0.2551, 0, 0.0063], ["S", "4i", 0.0356, 0, 0.3311], ["S", "4i", 0.4589, 0, 0.6674], ["S", "8j", 0.209, 0.2482, 0.1684]], "relaxed_in": "r²SCAN", "starting_structure": "a calculated one from the Materials Project"}, "ground_state": {"method": "r²SCAN", "program": "our DFT code", "energy_above_hull_meV_per_atom": 0, "magnetic_order": "ferromagnetic"}, "notes_on_the_results": {"notes": ["Part of Ti 3d lies far down, among the s bands, which pull its lower mark down to −8.4 eV, so that isn't given as a value.", "Within 1.5 eV of the Fermi level the density of states, per eV and atom and averaged over about 0.1 eV, is highest (1.60) at +1.45 eV. Within 1.5 eV of the Fermi level it is lowest (0.17) at −0.55 eV."]}, "run_times": {"this_property": ["Our DFT code, r²SCAN single point with density of states (13 atoms, 7×7×7 k-mesh, 13×13×13 k-mesh for the density of states, spin-polarised): 85 s on 16 vCPUs (AMD EPYC)."]}}